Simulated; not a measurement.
{"formula": "Mn13Cr3O32", "space_group": "C2/m", "property": "band gap", "method": {"name": "HSE06, without phonons or spin–orbit coupling", "program": "dft", "known_error": "In our tests on 44 magnetic insulators of 3d metals, HSE06 missed the measured gap, mostly an edge of absorption, by 0.7 eV on average, and was usually too wide."}, "notes": ["Whether the gap is direct is left open, since the calculated cell is nearly 16 copies of a smaller one, whose bands it folds together.", "HSE06 can hold up moments and open a false gap in a compound that is really a metal, as many with one d electron or a mixed valence are.", "The remaining notes are on the crystal's structure and ground state.", "r²SCAN+U can choose the wrong magnetic order, or give one to a crystal that really has none."], "values": {"band_gap_eV": 2.12, "gap_type": null, "least_direct_gap_eV": null, "sizes_of_the_largest_moments_within_atomic_spheres_μB": {"Mn": 2.7, "Cr": 1.77}}, "structure": {"cell": {"a": 11.456, "b": 11.434, "c": 9.902, "beta": 125.19}, "sites": [["Mn", "2a", 0, 0, 0], ["Mn", "4f", 0.25, 0.25, 0.5], ["Mn", "4i", 0.2494, 0, -0.0001], ["Mn", "8j", 0.2493, 0.1247, 0.2493], ["Mn", "8j", 0.2498, 0.1251, 0.7501], ["Cr", "2b", 0, 0.5, 0], ["Cr", "4h", 0, 0.2506, 0.5], ["O", "4i", 0.1316, 0, 0.235], ["O", "4i", 0.1471, 0, 0.7648], ["O", "4i", 0.3519, 0, 0.2347], ["O", "4i", 0.3665, 0, 0.7645], ["O", "8j", 0.1316, 0.1104, 0.0142], ["O", "8j", 0.1331, 0.1402, 0.5155], ["O", "8j", 0.1338, 0.2506, 0.7361], ["O", "8j", 0.134, 0.3605, 0.5161], ["O", "8j", 0.1339, 0.39, 0.0154], ["O", "8j", 0.1473, 0.2501, 0.2649]], "relaxed_in": "r²SCAN+U (U = 1.7 eV on Mn and 1 eV on Cr)", "starting_structure": "a calculated one from the Materials Project"}, "ground_state": {"method": "r²SCAN+U", "program": "dft", "energy_above_hull_meV_per_atom": 106, "band_gap_eV": 0.56, "magnetic_order": "ferromagnetic"}, "run_times": {"this_property": ["HSE06 single point with band energies (48 atoms, 16 k-points, bands at 2 k-points, spin-polarised): 2.7 min on 32 vCPUs (Intel Xeon)."]}}